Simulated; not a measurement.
{"formula": "KEu(SO4)2·H2O", "space_group": "P2_1/c", "property": "magnetic ground state among collinear orders", "method": {"name": "r²SCAN", "program": "dft", "known_error": "On compounds whose moments are Eu's in our tests, it told rightly whether a magnet has a net moment or is an antiferromagnet in 40 of 65, gave a net moment to 25 of the 51 antiferromagnets, and gave moments to all 6 that have no magnetic order. Its competing phases and elements may have used any of our builds. Put on one zero, their energies agreed within 0.13 meV per atom in nine of ten, but about one magnetic run in fifty ended in another state."}, "notes": ["The moments are spins alone, and a site's is that within a sphere whose radius is about 0.4 of its atom's shortest bond.", "r²SCAN puts Eu's filled 4f levels too high, which narrows the gap of a compound of divalent Eu or closes it, and its volume can be 5% too small. It also binds trivalent Eu too weakly, by about 0.6 eV for each Eu atom beyond its usual error, in our test against measurement.", "Beside the open 4f shell of trivalent Ce, Eu or Yb, the gap in r²SCAN usually opens at the 4f levels, and was 4 to 8 times too narrow in our tests on five oxides."], "caution": "Some of these results are doubtful; see the notes after them.", "structure": {"cell": {"a": 10.355, "b": 8.081, "c": 10.47, "beta": 119.33}, "sites": [["K", "4e", 0.2035, 0.1617, 0.185], ["Eu", "4e", 0.253, 0.6333, 0.0431], ["H", "4e", 0.3221, 0.5159, 0.4823], ["H", "4e", 0.4371, 0.5517, 0.6415], ["S", "4e", 0.0457, 0.6515, 0.1774], ["S", "4e", 0.5002, 0.7117, 0.9073], ["O", "4e", 0.0639, 0.7812, 0.0869], ["O", "4e", 0.0835, 0.715, 0.3232], ["O", "4e", 0.1101, 0.0939, 0.3937], ["O", "4e", 0.1449, 0.5134, 0.1868], ["O", "4e", 0.3348, 0.5761, 0.5681], ["O", "4e", 0.3753, 0.6152, 0.9024], ["O", "4e", 0.4099, 0.102, 0.6324], ["O", "4e", 0.4097, 0.2119, 0.9498], ["O", "4e", 0.4365, 0.6595, 0.2914]], "relaxed_in": "r²SCAN", "starting_structure": "a calculated one from the Materials Project"}, "values": {"magnetic_order": "ferromagnetic", "kind_of_order_is_decided_in_this_method": false, "net_moment_μB_per_formula_unit": 6.0, "magnetisation_T": 0.37, "site_moments_μB": {"Eu": 6.0}, "list_of_orders": [{"order": "parallel spins", "energy_meV_per_magnetic_atom": 0}, {"order": "spins opposed in all of the Eu–Eu pairs at 5.32 Å, none at 5.56 Å and none at 6.01 Å", "energy_meV_per_magnetic_atom": 0.3}, {"order": "spins opposed in none of the Eu–Eu pairs at 5.32 Å, half at 5.56 Å and none at 6.01 Å", "energy_meV_per_magnetic_atom": 0.6}, {"order": "spins opposed in all of the Eu–Eu pairs at 5.32 Å, half at 5.56 Å and none at 6.01 Å", "energy_meV_per_magnetic_atom": 0.7}]}, "ground_state": {"method": "r²SCAN", "program": "dft", "energy_above_hull_meV_per_atom": 0}, "notes_on_the_results": {"notes": ["By their coarse meshes of k-points, the list's energies can be several meV off.", "The lowest orders that were compared lie within 1 meV per magnetic atom of each other, so in this method the crystal would order only below about 10 K, if at all, unless other pairs of spins couple more strongly.", "Its Eu has a moment of about 6 μB, which marks it as trivalent, or nearly so. The real trivalent ion has no moment in its ground state, since its orbital moment, which is left out here, cancels its spin. r²SCAN also puts its one empty majority-spin 4f level at or just above the Fermi level, which closes any real gap or makes it far too narrow.", "The magnetic order is undecided, since the lowest states are too close to rank with confidence. One of them has opposed spins and no net moment, and the values are for another.", "This is the lowest state found from 18 collinear starts. The list's distances and energies, per Eu, are from rougher runs with fewer k-points, on the structure relaxed from parallel spins. With the full k-points, and relaxed only where that promised a gain, the best other state lies 0.3 meV per Eu higher. In the rougher runs, an opposed order at +1.3 meV per Eu has a gap in r²SCAN that is 0.09 eV wider than parallel spins'. The list leaves out further states, from +0.9 up."]}}